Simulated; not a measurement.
{"fragment": "H", "formula": "H", "face": "NiSi₂(111)", "about": "Part of a network of reactions for the thermal atomic layer deposition of NiSi2 on itself. The slab was cut from the crystal at rev-vdW-DF2's lattice (a = 5.437 Å), and is 10.9 Å thick, with its lowest 50% of atoms held and Si outermost. In rev-vdW-DF2 it had the lowest surface energy of 18 endings of 9 low-index faces that aren't polar, each in its smallest cell, at chemical potentials midway between those of the film's equilibria with its two neighbouring solids. In rev-vdW-DF2's tests of this slab with Cl, CO and an adatom, a finer k-mesh than the energies' moved an energy of adsorption by up to 0.02 eV (2.5%), a wider cell (where the site was the same) by 0.009 eV (1.1%), and more held layers by 0.01 eV (1.2%), where the percentages are of those energies' mean size.", "method": "Plane-wave PAW DFT. rev-vdW-DF2 made the structures and vibrations, from starts that learned potentials proposed, and r²SCAN+rVV10, optB88-vdW and RPBE are single points on those structures. optB88-vdW is close kin to rev-vdW-DF2, so their agreement shows little, and RPBE has no dispersion, so it binds large fragments too weakly. A star marks what is adsorbed. Each fragment is alone in its cell on a clean face, where a film that grows is crowded and rough. Energies are electronic, with no zero-point energy unless they say so. The slab is Ni36Si72, with its lowest 54 atoms held, in a cell of 1.15 nm² by 25 Å, with a dipole correction. Its k-mesh is 2×2 shifted for structures and 3×3 shifted for energies, which are extrapolated from a Gaussian smearing of 0.2 eV. Each energy had a search for lower electronic states. rev-vdW-DF2's also tested for a magnet, and the other methods have spin only where it found one. Free molecules and solids were relaxed in rev-vdW-DF2 too, in cells and meshes of their own, and each method has one cutoff for them and the slab. Atoms count as bonded within 1.22 times the sum of their covalent radii plus 0.1 Å, and hollows of different stacking aren't told apart. Wavenumbers are with the slab held still, so by the reduced mass the stretch of a bond to one of its atoms is too low, by up to about half where that atom is much the lighter.", "search": "The learned potential PET-MAD relaxed 32 starts, which were made by docking it at random sites. Another learned potential relaxed 48 more starts. DFT relaxed 2 of the proposed structures.", "known_errors": ["Against 9 binding energies of H, O and small molecules on Ru, Rh and Ir, derived from measurements, the mean absolute error was 0.33 eV (29% of the mean size) in rev-vdW-DF2, 0.49 (43%) in r²SCAN+rVV10, 0.33 (29%) in optB88-vdW and 0.29 (25%) in RPBE. In rev-vdW-DF2, all of them were too strong. RPBE's error is mostly that of NH₃ and two alkanes, which it binds too weakly or not at all. In rev-vdW-DF2, 7 differences between them of over 0.2 eV (0.61 on average) were 25% off, and 100% had the right sign. So rev-vdW-DF2 missed our pass mark (0.2 eV and 25%, with differences under 50% off and 85% right in sign). Trends between faces are barely tested. No measured case had a halogen, a precursor or a large ligand, or was on Mo or a compound.", "A random 75 early fragments were searched again, about three times as hard and from another seed. In rev-vdW-DF2 that found a state over 0.1 eV lower (3% of a mean formation energy) in 6 of them, by at most 0.8 eV. The larger ones among them had had about 50 to 65 starts on PET-MAD, where later ones have 112."], "formation_energy_eV": {"reaction": "0.5 H2(g) → H*", "rev-vdW-DF2": -0.28, "r²SCAN+rVV10": -0.42, "optB88-vdW": -0.3, "RPBE": -0.22, "range": "0.20 eV, 66% of their mean size (0.14 eV without RPBE)", "signs": "agree"}, "in_rev-vdW-DF2": {"bonded": "H to 1 Si", "bonds_to_the_slab_Å": {"H1–Si(s)": [1.5]}, "bader_charge_e": -0.61, "work_function_eV": {"clean": 4.74, "with_it": 4.75}, "largest_move_of_a_slab_atom_Å": 0.04, "wavenumbers_cm-1": "511 514 2024", "poses_and_their_eV_above_it_on_the_structures_mesh": [["H to 1 Si", 0.0], ["H to 1 Si", 1.39]], "structure_Å": "H1 0.00 0.00 1.52; Si(s) 0.01 -0.01 0.02"}, "run_times": ["a search for a fragment's poses with the learned potential PET-MAD (109 atoms): 85 s on 16 vCPUs (AMD EPYC).", "relaxations with a learned potential, and not DFT (109 atoms): 6 s on one shared H100.", "rev-vdW-DF2 relaxation of a slab, 3 runs (108 to 109 atoms): 33 to 77 s each on 16 vCPUs (AMD EPYC).", "rev-vdW-DF2 single point on a slab, with a search for lower electronic states, 3 runs (108 to 109 atoms): 17 to 481 s each on 16 vCPUs (AMD EPYC).", "r²SCAN+rVV10 single point on a slab, with a search for lower electronic states, 2 runs (108 to 109 atoms): 141 to 191 s each on 16 vCPUs (AMD EPYC).", "optB88-vdW single point on a slab, with a search for lower electronic states, 2 runs (108 to 109 atoms): 29 to 62 s each on 16 vCPUs (AMD EPYC).", "RPBE single point on a slab, with a search for lower electronic states, 2 runs (108 to 109 atoms): 36 to 52 s each on 16 vCPUs (AMD EPYC).", "rev-vdW-DF2 force constants of an adsorbate by finite differences in the DFT code (109 atoms): 103 s on 16 vCPUs (AMD EPYC)."]}